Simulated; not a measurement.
{"formula": "NiGeSe3", "space_group": "C2/m", "property": "effective masses", "method": {"name": "r²SCAN+rVV10 without spin–orbit coupling or phonons, as the bare bands' conductivity masses, averaged over each edge's carriers at 300 K", "program": "The DFT code and BoltzTraP2 26.3.1", "known_error": "We have no test on the edges of a gap that may lie between d levels, whose masses depend strongly on the functional."}, "notes": ["A carrier's mass is the harmonic mean over directions.", "The distance to the next band is the least at one k-point, among the states within 0.1 eV of the edge.", "Coordinates of k are in the reciprocal axes of the conventional cell."], "caution": "Some of these results are doubtful; see the notes after them.", "structure": {"cell": {"a": 14.774, "b": 3.513, "c": 9.271, "beta": 104.78}, "sites": [["Ni", "4i", 0.1194, 0, 0.4676], ["Ge", "4i", 0.4133, 0, 0.2017], ["Se", "4i", 0.1303, 0, 0.9699], ["Se", "4i", 0.3159, 0, 0.3728], ["Se", "4i", 0.4204, 0, 0.7003]], "relaxed_in": "r²SCAN+rVV10", "starting_structure": "a calculated one from the Alexandria database"}, "values": {"electron_mass_mₑ": 0.56, "electron_masses_by_direction_mₑ": {"along b": 0.4, "at 14° from the normal to the ab plane": 0.44, "at 14° from a": 1.7}, "electron_density_of_states_mass_mₑ": 1.1, "effective_density_of_conduction_states_at_300_K_per_cm3": 2.9e+19, "conduction_bottom_at": "near k = (0, 0.23, 0.5)", "distance_to_the_next_conduction_band_eV": 0.13, "hole_mass_mₑ": 1.5, "hole_masses_by_direction_mₑ": {"at 18° from the normal to the ab plane": 1.1, "at 18° from a": 1.5, "along b": 2.3}, "hole_density_of_states_mass_mₑ": 1.9, "effective_density_of_valence_states_at_300_K_per_cm3": 6.7e+19, "valence_top_at": "near k = (0.16, 0.02, 0.4)", "distance_to_the_next_valence_band_eV": 0.23}, "ground_state": {"method": "r²SCAN+rVV10", "program": "dft", "energy_above_hull_meV_per_atom": 49, "magnetic_order": "none"}, "notes_on_the_results": {"notes": ["HSE06 puts the conduction bottom at zone-boundary point k = (0, 0, 0.5), so the electrons' masses may differ from these.", "HSE06 puts the valence top at Γ, so the holes' masses may differ from these.", "The gap of these bands, 0.78 eV, is well under HSE06's with spin–orbit coupling, 1.78, but HSE06 can overstate the gaps of such compounds, so either may be the nearer.", "The remaining notes are on the crystal's structure and ground state.", "The crystal's relaxation moved far from the starting structure.", "At its size, the gap in r²SCAN+rVV10 is typically 20 to 40% too narrow, by our tests, and can be under half the real one."]}, "run_times": {"this_property": ["r²SCAN+rVV10 single point with band energies, 5 runs (10 atoms, 120 k-points): from 8 s (bands at 69 k-points) to 18 s (bands at 320 k-points) on 16 vCPUs (AMD EPYC), summing to 69 s.", "r²SCAN+rVV10 single point with band energies (10 atoms, 120 k-points, bands at 2 k-points): 21 s on 4 vCPUs (AMD EPYC).", "BoltzTraP2, band interpolation and Boltzmann transport (10 atoms, 5 bands, 557 irreducible k-points): 9 s on 4 vCPUs (AMD EPYC).", "Together these used 20 vCPU-minutes."]}}